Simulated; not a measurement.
{"material": "InSb/Hg₀.₀₆₂₅Mg₀.₉₃₇₅Te on InSb(110)", "family": "junctions between semiconductors of different families", "design": {"substrate": "InSb", "face": "110", "first": "InSb", "second": "Hg0.0625Mg0.9375Te"}, "junction": "InSb/Hg₀.₀₆₂₅Mg₀.₉₃₇₅Te on InSb(110)", "substrate": "InSb", "face": "110", "method": "VASP. Each layer is strained to the substrate's lattice and relaxed in r²SCAN+rVV10. Its band edges are HSE06's, plus the shift that spin–orbit coupling gives the valence edge in r²SCAN. A superlattice of the two, relaxed in r²SCAN, lines them up. An alloy's conduction edge is the centre of its lowest unfolded valley. Its valence edge comes from the centre of its cell's three top levels, split again by the standard three-band formula, with its parents' calculated splitting under this strain and the cell's own strength of spin–orbit coupling.", "check_against_measurements": {"summary": "Against 14 measured junctions between families, the barrier for holes missed by 0.38 eV on average and by up to 0.75. Ten have germanium or its tin alloy as one side, six of them from one laboratory, and all ten steps came out too large in size. Only two join a III–V to a II–VI, and both came out about 0.2 eV too small. The other two, with silicon and copper chloride, came out 0.6 eV too small, and silicon-rich layers were left out of these rules after that was seen. Ten were measured on (001), where the offset depends on the interface's make-up, and all were calculated on (110). Barriers for electrons missed by 0.34 on average, their changes were no better than predicting none, and the gaps weren't scored.", "properties": {"barrier for holes": {"bar": "missed, with values 0.38 eV off on average against a bar of 0.34, though its error in a change is 0.17 where predicting no change has 0.49", "least_change_taken_as_resolved": "0.65 eV"}}, "failed": {"barrier for electrons": "an error in a change of 0.34 eV, against a bar of 0.17 and 0.33 for predicting no change"}}, "limits": "The atoms are at rest and the interfaces abrupt. Each layer is taken as coherent and uniform, whether or not it could be grown so. This method's gaps are mostly too small, by up to about 0.3 eV in cubic III–V compounds, 0.5 in cubic II–VI ones and 0.9 in ZnO, so it can close a narrow gap that is really open. Real interfaces between families mix and dope each other, which is left out. Against the centre of the top levels in cells of 256 atoms, in r²SCAN without spin–orbit coupling, an alloy's valence edge was mostly within 0.04 eV, but up to 0.12 too low in alloys of very unlike anions, whose highest, partly localised level lay up to 0.18 above it. The small cell also mixes the valleys, so the conduction edge can lie 0.3 eV above the cell's lowest level, and is then uncertain by about 0.1.", "definition": "A barrier is the step in energy that a carrier meets in passing from the first layer into the second, as the mean of the superlattice's two interfaces. For electrons it is the second layer's conduction edge less the first's, and for holes the first layer's valence edge less the second's.", "barriers_eV": {"HSE06": {"electrons": 1.219, "holes": 1.341}, "HSE06 with spin–orbit coupling": {"electrons": 1.219, "holes": 1.355}}, "alignment_as_calculated": "of type I, with both carriers in the first layer", "first_layer": {"material": "InSb", "cell": "four atoms", "unstrained_a_by_Vegards_law_A": 6.527, "mean_strain_in_plane_percent": 0.0, "strain_along_growth_axis_percent": 0.0, "mean_tensile_stress_in_plane_GPa": 0.0, "mean_bond_lengths_A": {"In–Sb": 2.826}, "band_gap_eV": {"HSE06": 0.308, "HSE06 with spin–orbit coupling": 0.077}, "HSE06_valleys_above_conduction_edge_eV": {"Γ": [-0.0], "L": [0.74, 0.74, 0.74, 0.74], "Δ": [1.42, 1.42, 1.42], "X": [1.55, 1.55, 1.55]}, "r2SCAN_splitting_of_top_two_valence_bands_eV": 0.0, "structure_before_relaxing": {"cell_A": [[4.615, 0.0, 0.0], [0.0, 6.527, 0.0], [0.0, 0.0, 4.615]], "symbols": ["In", "Sb", "In", "Sb"], "positions_A": [[0.0, 0.0, 1.154], [0.0, 1.632, 3.461], [2.308, 3.264, 3.461], [2.308, 4.895, 1.154]]}, "structure_after_relaxing": {"cell_A": [[4.615, 0.0, 0.0], [0.0, 6.527, 0.0], [0.0, 0.0, 4.615]], "symbols": ["In", "Sb", "In", "Sb"], "positions_A": [[0.0, 0.0, 1.154], [0.0, 1.632, 3.461], [2.308, 3.264, 3.461], [2.308, 4.895, 1.154]]}}, "second_layer": {"material": "Hg0.0625Mg0.9375Te", "cell": "one special quasirandom structure of 32 atoms", "unstrained_a_by_Vegards_law_A": 6.457, "mean_strain_in_plane_percent": 1.08, "strain_along_growth_axis_percent": -0.93, "mean_tensile_stress_in_plane_GPa": 0.7, "mean_bond_lengths_A": {"Hg–Te": 2.853, "Mg–Te": 2.805}, "band_gap_eV": {"HSE06": 2.868, "HSE06 with spin–orbit coupling": 2.652}, "HSE06_valleys_above_conduction_edge_eV": {"Γ": [0.0], "X": [0.5, 0.5, 0.52], "Δ": [0.65, 0.64, 0.65], "L": [0.79, 0.79, 0.89, 0.89]}, "splitting_of_top_two_valence_bands_from_its_parents_under_this_strain_eV": 0.073, "small_cells_own_highest_level_above_the_valence_edge_eV": 0.006, "structure_before_relaxing": {"cell_A": [[9.231, 0.0, 0.0], [0.0, 13.054, 0.0], [0.0, 0.0, 9.073]], "symbols": ["Hg", "Te", "Mg", "Te", "Mg", "Te", "Mg", "Te", "Mg", "Te", "Mg", "Te", "Mg", "Te", "Mg", "Te", "Mg", "Te", "Mg", "Te", "Mg", "Te", "Mg", "Te", "Mg", "Te", "Mg", "Te", "Mg", "Te", "Mg", "Te"], "positions_A": [[0.0, 0.0, 1.134], [0.0, 1.632, 3.402], [2.308, 3.264, 3.402], [2.308, 4.895, 1.134], [0.0, 0.0, 5.67], [0.0, 1.632, 7.939], [2.308, 3.264, 7.939], [2.308, 4.895, 5.67], [0.0, 6.527, 1.134], [0.0, 8.159, 3.402], [2.308, 9.79, 3.402], [2.308, 11.422, 1.134], [0.0, 6.527, 5.67], [0.0, 8.159, 7.939], [2.308, 9.79, 7.939], [2.308, 11.422, 5.67], [4.615, 0.0, 1.134], [4.615, 1.632, 3.402], [6.923, 3.264, 3.402], [6.923, 4.895, 1.134], [4.615, 0.0, 5.67], [4.615, 1.632, 7.939], [6.923, 3.264, 7.939], [6.923, 4.895, 5.67], [4.615, 6.527, 1.134], [4.615, 8.159, 3.402], [6.923, 9.79, 3.402], [6.923, 11.422, 1.134], [4.615, 6.527, 5.67], [4.615, 8.159, 7.939], [6.923, 9.79, 7.939], [6.923, 11.422, 5.67]]}, "structure_after_relaxing": {"cell_A": [[9.231, 0.0, 0.0], [0.0, 13.054, 0.0], [0.0, 0.0, 9.046]], "symbols": ["Hg", "Te", "Mg", "Te", "Mg", "Te", "Mg", "Te", "Mg", "Te", "Mg", "Te", "Mg", "Te", "Mg", "Te", "Mg", "Te", "Mg", "Te", "Mg", "Te", "Mg", "Te", "Mg", "Te", "Mg", "Te", "Mg", "Te", "Mg", "Te"], "positions_A": [[0.0, -0.015, 1.131], [0.0, 1.667, 3.432], [2.31, 3.255, 3.392], [2.307, 4.907, 1.131], [-0.0, -0.026, 5.655], [0.0, 1.668, 7.877], [2.311, 3.256, 7.916], [2.308, 4.91, 5.654], [-0.0, 6.517, 1.131], [-0.001, 8.171, 3.392], [2.307, 9.776, 3.396], [2.344, 11.408, 1.131], [0.001, 6.517, 5.654], [0.0, 8.171, 7.916], [2.307, 9.776, 7.912], [2.31, 11.432, 5.654], [4.615, -0.002, 1.13], [4.615, 1.645, 3.393], [6.92, 3.255, 3.392], [6.924, 4.907, 1.131], [4.615, -0.01, 5.653], [4.615, 1.645, 7.914], [6.92, 3.256, 7.916], [6.923, 4.91, 5.654], [4.615, 6.516, 1.13], [4.615, 8.168, 3.392], [6.922, 9.776, 3.396], [6.887, 11.408, 1.131], [4.616, 6.516, 5.653], [4.616, 8.168, 7.915], [6.924, 9.776, 7.913], [6.92, 11.432, 5.654]]}}, "superlattice_before_relaxing": {"cell_A": [[9.231, 0.0, 0.0], [0.0, 13.054, 0.0], [0.0, 0.0, 36.554]], "symbols": ["In", "Sb", "In", "Sb", "In", "Sb", "In", "Sb", "In", "Sb", "In", "Sb", "In", "Sb", "In", "Sb", "In", "Sb", "In", "Sb", "In", "Sb", "In", "Sb", "In", "Sb", "In", "Sb", "In", "Sb", "In", "Sb", "In", "Sb", "In", "Sb", "In", "Sb", "In", "Sb", "In", "Sb", "In", "Sb", "In", "Sb", "In", "Sb", "In", "Sb", "In", "Sb", "In", "Sb", "In", "Sb", "In", "Sb", "In", "Sb", "In", "Sb", "In", "Sb", "Hg", "Te", "Mg", "Te", "Mg", "Te", "Mg", "Te", "Mg", "Te", "Mg", "Te", "Mg", "Te", "Mg", "Te", "Mg", "Te", "Mg", "Te", "Mg", "Te", "Mg", "Te", "Mg", "Te", "Mg", "Te", "Mg", "Te", "Mg", "Te", "Hg", "Te", "Mg", "Te", "Mg", "Te", "Mg", "Te", "Mg", "Te", "Mg", "Te", "Mg", "Te", "Mg", "Te", "Mg", "Te", "Mg", "Te", "Mg", "Te", "Mg", "Te", "Mg", "Te", "Mg", "Te", "Mg", "Te", "Mg", "Te"], "positions_A": [[0.0, 0.0, 1.154], [0.0, 1.632, 3.461], [2.308, 3.264, 3.461], [2.308, 4.895, 1.154], [0.0, 0.0, 5.769], [0.0, 1.632, 8.077], [2.308, 3.264, 8.077], [2.308, 4.895, 5.769], [0.0, 0.0, 10.384], [0.0, 1.632, 12.692], [2.308, 3.264, 12.692], [2.308, 4.895, 10.384], [0.0, 0.0, 15.0], [0.0, 1.632, 17.307], [2.308, 3.264, 17.307], [2.308, 4.895, 15.0], [0.0, 6.527, 1.154], [0.0, 8.159, 3.461], [2.308, 9.79, 3.461], [2.308, 11.422, 1.154], [0.0, 6.527, 5.769], [0.0, 8.159, 8.077], [2.308, 9.79, 8.077], [2.308, 11.422, 5.769], [0.0, 6.527, 10.384], [0.0, 8.159, 12.692], [2.308, 9.79, 12.692], [2.308, 11.422, 10.384], [0.0, 6.527, 15.0], [0.0, 8.159, 17.307], [2.308, 9.79, 17.307], [2.308, 11.422, 15.0], [4.615, 0.0, 1.154], [4.615, 1.632, 3.461], [6.923, 3.264, 3.461], [6.923, 4.895, 1.154], [4.615, 0.0, 5.769], [4.615, 1.632, 8.077], [6.923, 3.264, 8.077], [6.923, 4.895, 5.769], [4.615, 0.0, 10.384], [4.615, 1.632, 12.692], [6.923, 3.264, 12.692], [6.923, 4.895, 10.384], [4.615, 0.0, 15.0], [4.615, 1.632, 17.307], [6.923, 3.264, 17.307], [6.923, 4.895, 15.0], [4.615, 6.527, 1.154], [4.615, 8.159, 3.461], [6.923, 9.79, 3.461], [6.923, 11.422, 1.154], [4.615, 6.527, 5.769], [4.615, 8.159, 8.077], [6.923, 9.79, 8.077], [6.923, 11.422, 5.769], [4.615, 6.527, 10.384], [4.615, 8.159, 12.692], [6.923, 9.79, 12.692], [6.923, 11.422, 10.384], [4.615, 6.527, 15.0], [4.615, 8.159, 17.307], [6.923, 9.79, 17.307], [6.923, 11.422, 15.0], [0.0, 13.039, 19.592], [0.0, 1.667, 21.893], [2.31, 3.255, 21.853], [2.307, 4.907, 19.592], [9.23, 13.028, 24.116], [0.0, 1.668, 26.338], [2.311, 3.256, 26.377], [2.308, 4.91, 24.115], [9.231, 6.517, 19.592], [9.23, 8.171, 21.853], [2.307, 9.776, 21.857], [2.344, 11.408, 19.592], [0.001, 6.517, 24.115], [0.0, 8.171, 26.377], [2.307, 9.776, 26.373], [2.31, 11.432, 24.115], [4.615, 13.052, 19.591], [4.615, 1.645, 21.854], [6.92, 3.255, 21.853], [6.924, 4.907, 19.592], [4.615, 13.044, 24.114], [4.615, 1.645, 26.375], [6.92, 3.256, 26.377], [6.923, 4.91, 24.115], [4.615, 6.516, 19.591], [4.615, 8.168, 21.853], [6.922, 9.776, 21.857], [6.887, 11.408, 19.592], [4.616, 6.516, 24.114], [4.616, 8.168, 26.376], [6.924, 9.776, 26.374], [6.92, 11.432, 24.116], [0.0, 13.039, 28.638], [0.0, 1.667, 30.939], [2.31, 3.255, 30.899], [2.307, 4.907, 28.638], [9.23, 13.028, 33.162], [0.0, 1.668, 35.384], [2.311, 3.256, 35.424], [2.308, 4.91, 33.161], [9.231, 6.517, 28.638], [9.23, 8.171, 30.899], [2.307, 9.776, 30.903], [2.344, 11.408, 28.638], [0.001, 6.517, 33.161], [0.0, 8.171, 35.423], [2.307, 9.776, 35.419], [2.31, 11.432, 33.161], [4.615, 13.052, 28.638], [4.615, 1.645, 30.9], [6.92, 3.255, 30.899], [6.924, 4.907, 28.638], [4.615, 13.044, 33.161], [4.615, 1.645, 35.421], [6.92, 3.256, 35.424], [6.923, 4.91, 33.161], [4.615, 6.516, 28.638], [4.615, 8.168, 30.899], [6.922, 9.776, 30.904], [6.887, 11.408, 28.639], [4.616, 6.516, 33.161], [4.616, 8.168, 35.423], [6.924, 9.776, 35.42], [6.92, 11.432, 33.162]]}, "superlattice_after_relaxing": {"cell_A": [[9.231, 0.0, 0.0], [0.0, 13.054, 0.0], [0.0, 0.0, 36.554]], "symbols": ["In", "Sb", "In", "Sb", "In", "Sb", "In", "Sb", "In", "Sb", "In", "Sb", "In", "Sb", "In", "Sb", "In", "Sb", "In", "Sb", "In", "Sb", "In", "Sb", "In", "Sb", "In", "Sb", "In", "Sb", "In", "Sb", "In", "Sb", "In", "Sb", "In", "Sb", "In", "Sb", "In", "Sb", "In", "Sb", "In", "Sb", "In", "Sb", "In", "Sb", "In", "Sb", "In", "Sb", "In", "Sb", "In", "Sb", "In", "Sb", "In", "Sb", "In", "Sb", "Hg", "Te", "Mg", "Te", "Mg", "Te", "Mg", "Te", "Mg", "Te", "Mg", "Te", "Mg", "Te", "Mg", "Te", "Mg", "Te", "Mg", "Te", "Mg", "Te", "Mg", "Te", "Mg", "Te", "Mg", "Te", "Mg", "Te", "Mg", "Te", "Hg", "Te", "Mg", "Te", "Mg", "Te", "Mg", "Te", "Mg", "Te", "Mg", "Te", "Mg", "Te", "Mg", "Te", "Mg", "Te", "Mg", "Te", "Mg", "Te", "Mg", "Te", "Mg", "Te", "Mg", "Te", "Mg", "Te", "Mg", "Te"], "positions_A": [[0.0, -0.027, 1.259], [0.0, 1.735, 3.456], [2.308, 3.377, 3.428], [2.308, 4.899, 1.06], [0.0, 0.086, 5.754], [0.0, 1.717, 8.065], [2.308, 3.349, 8.072], [2.308, 4.978, 5.761], [0.0, 0.084, 10.371], [-0.0, 1.714, 12.682], [2.308, 3.35, 12.699], [2.307, 4.978, 10.386], [-0.0, 0.07, 14.982], [-0.0, 1.727, 17.267], [2.359, 3.276, 17.214], [2.311, 5.009, 14.995], [0.0, 6.498, 1.258], [0.0, 8.261, 3.457], [2.308, 9.904, 3.429], [2.307, 11.427, 1.062], [0.0, 6.614, 5.758], [0.0, 8.242, 8.073], [2.308, 9.876, 8.074], [2.308, 11.504, 5.761], [0.0, 6.614, 10.386], [-0.0, 8.242, 12.701], [2.308, 9.879, 12.702], [2.307, 11.505, 10.387], [-0.0, 6.65, 15.04], [0.0, 8.167, 17.408], [2.311, 9.766, 17.234], [2.319, 11.511, 15.016], [4.615, -0.029, 1.258], [4.615, 1.734, 3.456], [6.923, 3.378, 3.428], [6.923, 4.899, 1.06], [4.615, 0.087, 5.758], [4.615, 1.715, 8.072], [6.923, 3.349, 8.072], [6.923, 4.978, 5.761], [4.615, 0.084, 10.383], [4.615, 1.714, 12.696], [6.923, 3.35, 12.699], [6.924, 4.978, 10.386], [4.615, 0.118, 15.029], [4.615, 1.617, 17.415], [6.872, 3.276, 17.214], [6.919, 5.009, 14.995], [4.615, 6.498, 1.258], [4.615, 8.261, 3.457], [6.923, 9.904, 3.429], [6.924, 11.427, 1.062], [4.615, 6.614, 5.758], [4.615, 8.241, 8.071], [6.923, 9.876, 8.074], [6.923, 11.504, 5.761], [4.615, 6.611, 10.382], [4.615, 8.246, 12.69], [6.923, 9.879, 12.702], [6.923, 11.505, 10.387], [4.615, 6.656, 15.026], [4.615, 8.157, 17.403], [6.92, 9.766, 17.234], [6.911, 11.511, 15.016], [-0.0, 13.137, 19.445], [-0.0, 1.587, 21.927], [2.305, 3.154, 21.889], [2.309, 4.852, 19.644], [9.231, 12.947, 24.131], [-0.0, 1.604, 26.343], [2.316, 3.186, 26.376], [2.312, 4.843, 24.123], [9.231, 6.464, 19.631], [9.23, 8.091, 21.903], [2.3, 9.69, 21.874], [2.309, 11.372, 19.634], [-0.0, 6.434, 24.15], [-0.0, 8.1, 26.394], [2.306, 9.7, 26.367], [2.311, 11.359, 24.12], [4.615, 12.969, 19.647], [4.615, 1.57, 21.902], [6.926, 3.154, 21.889], [6.921, 4.852, 19.644], [4.615, 12.962, 24.146], [4.615, 1.578, 26.389], [6.915, 3.186, 26.376], [6.918, 4.843, 24.123], [4.615, 6.47, 19.638], [4.615, 8.104, 21.902], [6.93, 9.69, 21.874], [6.922, 11.372, 19.634], [4.615, 6.444, 24.147], [4.615, 8.101, 26.395], [6.924, 9.7, 26.367], [6.92, 11.359, 24.12], [0.0, 12.972, 28.644], [0.0, 1.605, 30.95], [2.316, 3.183, 30.874], [2.308, 4.842, 28.629], [9.231, 12.942, 33.154], [0.0, 1.585, 35.392], [2.308, 3.195, 35.39], [2.309, 4.836, 33.126], [9.231, 6.442, 28.644], [9.231, 8.095, 30.903], [2.307, 9.692, 30.884], [2.348, 11.336, 28.63], [-0.0, 6.424, 33.147], [0.0, 8.114, 35.389], [2.307, 9.725, 35.392], [2.309, 11.359, 33.122], [4.615, 12.988, 28.644], [4.615, 1.576, 30.904], [6.914, 3.183, 30.874], [6.922, 4.842, 28.629], [4.615, 12.951, 33.144], [4.615, 1.585, 35.388], [6.923, 3.195, 35.39], [6.922, 4.836, 33.126], [4.615, 6.444, 28.646], [4.615, 8.092, 30.907], [6.924, 9.692, 30.884], [6.882, 11.336, 28.63], [4.615, 6.425, 33.153], [4.615, 8.116, 35.393], [6.923, 9.725, 35.392], [6.921, 11.359, 33.122]]}, "run_times": ["r²SCAN+rVV10 relaxation of a strained layer in VASP, 2 runs (4 to 32 atoms): 134 to 5,766 s each on 16 vCPUs (AMD EPYC).", "r²SCAN and HSE06 levels of a strained layer in VASP, 2 runs (4 to 32 atoms): 279 to 2,280 s each on 16 vCPUs (AMD EPYC).", "r²SCAN levels of a strained layer, without and with spin–orbit coupling, in VASP, 2 runs (4 to 32 atoms): 91 to 1,269 s each on 16 vCPUs (AMD EPYC).", "r²SCAN relaxation of the superlattice in VASP (128 atoms): 3,546 s on 60 vCPUs (AMD EPYC)."]}